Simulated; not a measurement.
{"formula": "Bi(TeO3)F", "space_group": "Pca2_1", "property": "spontaneous polarisation and its reversal", "method": {"name": "r²SCAN, by the Berry phase along a path from a relaxed non-polar structure, at 0 K", "program": "The DFT code, with our own scripts for that structure, the path, the branch and the barrier", "known_error": "No measurement tests this route's polarisation, but those of 22 ferroelectric phases were typically 28% from the measured ones in our tests."}, "notes": ["The polarisation by this route is the change from the reference, a non-polar structure halfway to the reversed crystal, on the one branch that the Berry phase follows over 7 points of a path from there to the crystal, which are interpolated and not relaxed. It is the charge that this route carries, and one that moves other atoms, or turns whole molecules, can give another size or the opposite sign.", "The reference was relaxed with its symmetry held, and is given with its own axes, origin and order of sites.", "The ideal field comes from the path's steepest slope of the energy against the polarisation, with the whole crystal turning over at once. Real crystals switch at far lower fields, by moving the walls between domains, if they don't break down first.", "Of six far references that were found, DFT was given only the two that a learned potential, PET-OMat, chose after relaxing each itself. No value here is the potential's.", "References were sought only in the crystal's primitive cell. An antipolar order that needs a larger cell wasn't tried, and could lie far lower, even below the crystal.", "Where a cation has a lone pair, as Pb, Bi and Sn can, r²SCAN can greatly overstate the polar distortion, as it did in PbTiO₃ and Sn₂P₂S₆.", "Spin–orbit coupling, which the path leaves out, may narrow the gap along it, and if it closes the gap the polarisation doesn't hold.", "The remaining notes are on the crystal's structure and ground state.", "With spin–orbit coupling a gap in r²SCAN is usually too narrow, so it needn't be nearer the real one than the gap without."], "caution": "Some of these results are doubtful; see the notes after them.", "values": {"spontaneous_polarisation_μC_per_cm2": null, "switching_barrier_upper_bound_meV_per_atom": 339, "polar_well_depth_upper_bound_meV_per_atom": null, "ideal_switching_field_upper_bound_MV_per_cm": 146, "polarisation_by_this_route_μC_per_cm2": 80.8, "its_components_along_the_axes_μC_per_cm2": {"c": -80.8}, "quanta_between_branches_μC_per_cm2": {"c": 33.4}, "shifts_along_the_polarisation_Å": {"Bi": 0.47, "Te": 1.03, "O1": 0.82, "O2": 0.34, "O3": 0.33, "F": 0.0}, "reference_band_gap_eV": 0.91, "reference_energy_above_the_crystal_meV_per_atom": 319, "reference_structure": {"space_group": "Pbcm", "cell": {"a": 7.227, "b": 6.619, "c": 7.24}, "sites": [["Bi", "4c", 0.2178, 0.25, 0], ["Te", "4d", 0.2228, 0.713, 0.25], ["O", "4a", 0, 0, 0], ["O", "4c", 0.6448, 0.25, 0], ["O", "4d", 0.32, 0.45, 0.25], ["F", "4d", 0.3148, 0.0455, 0.25]]}}, "structure": {"cell": {"a": 6.718, "b": 7.147, "c": 7.597}, "sites": [["Bi", "4a", 0.1512, 0.1601, 0], ["Te", "4a", 0.1893, 0.6453, 0.1773], ["O", "4a", 0.0582, 0.2309, 0.7041], ["O", "4a", 0.0871, 0.4667, 0.0174], ["O", "4a", 0.2042, 0.8239, 0.5195], ["F", "4a", 0.0748, 0.1579, 0.3124]], "relaxed_in": "r²SCAN", "starting_structure": "a guess, made by putting other elements into another crystal's structure, and relaxing or resizing it with learned potentials"}, "ground_state": {"method": "r²SCAN", "program": "dft", "energy_above_hull_meV_per_atom": 0, "magnetic_order": "none"}, "notes_on_the_results": {"notes": ["The polarisation is given as this route's and not as the crystal's, since the route breaks covalent bonds of O, and so doesn't show that a field could reverse the crystal.", "The shifts of the crystal's sites run from the reference to the crystal, and are measured from the mean of the F atoms. The largest shift in any direction is 1.19 Å, of Bi.", "The path has a hump, 62% of the way from the crystal to the reference. It may be far smaller or absent on a better path, and another route could be easier. Without the hump, the barrier would be the reference's own height.", "The path has a gap at every point that was calculated.", "The reference lies so high that it says little of how firmly the crystal is polar, and no depth is given for the polar well.", "The search went on to far references, which take a large shear, or a shift of over 1.2 Å for some atom or 0.56 Å as a root mean square. Their paths' values are printed only for comparison, since a real crystal may well not switch by so long a route.", "A far one, in space group Cmcm, lies 267 meV per atom above the crystal. Its unrelaxed path's barrier is 267 meV per atom, and it carries 80.8 μC/cm².", "A far one, in space group Cmcm, lies 191 meV per atom above the crystal. Its unrelaxed path's barrier is 464 meV per atom, and it carries 114 μC/cm².", "The remaining notes are on the crystal's structure and ground state.", "Without spin–orbit coupling, a wide gap in r²SCAN of an oxide of Bi is typically within about 10% of the measured edge of absorption."]}, "run_times": {"this_property": ["r²SCAN relaxation, 8 runs (24 atoms): from 10 s (54 k-points, 3 steps) to 33 s (32 k-points, 16 steps) on 16 vCPUs (AMD EPYC), summing to 2.5 min.", "r²SCAN single point with band energies, 4 runs: from 10 s (24 atoms, 72 k-points, bands at 22 k-points) to 20 s (24 atoms, 72 k-points, bands at 93 k-points) on 16 vCPUs (AMD EPYC), summing to 60 s.", "r²SCAN single point with band energies, 4 runs: from 10 s (12 atoms, 108 k-points, bands at 6 k-points) to 33 s (24 atoms, 32 k-points, bands at 18 k-points) on 4 vCPUs (AMD EPYC), summing to 85 s.", "r²SCAN single point with Berry-phase polarisation, 20 runs (24 atoms): from 28 s (80 k-points) to 47 s (4×4×4 k-mesh) on 4 vCPUs (AMD EPYC), summing to 13 min.", "r²SCAN single point with Berry-phase polarisation, 9 runs (24 atoms, 100 k-points): 15 to 23 s each on 16 vCPUs (AMD EPYC), summing to 2.9 min.", "The learned potential PET-OMat, screening of polarisation-switching paths (24 atoms, 6 paths): 41 s on 4 vCPUs (AMD EPYC).", "r²SCAN single point, 2 runs: 13 s (12 atoms, 192 k-points) and 22 s (24 atoms, 96 k-points) on 4 vCPUs (AMD EPYC).", "Together these used 2.7 vCPU-hours."]}}